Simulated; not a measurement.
{"step": "cyclo[CCCHCHCHCH]* → CCHCHCHCHC*", "face": "Ir(111)", "about": "Part of a network of reactions for the thermal atomic layer deposition of Ir on itself. The slab was cut from the crystal at rev-vdW-DF2's lattice (a = 3.859 Å), and is 11.1 Å thick, with its lowest 67% of atoms held. In rev-vdW-DF2's tests of this slab with Cl, CO and an adatom, a finer k-mesh than the energies' moved an energy of adsorption by up to 0.02 eV (1.0%), a wider cell (where the site was the same) by 0.05 eV (2.3%), and more held layers by 0.06 eV (2.9%), where the percentages are of those energies' mean size.", "method": "Plane-wave PAW DFT in our DFT code. rev-vdW-DF2 made the structures and vibrations, from starts that learned potentials proposed, and r²SCAN+rVV10, optB88-vdW and RPBE are single points on those structures. optB88-vdW is close kin to rev-vdW-DF2, so their agreement shows little, and RPBE has no dispersion, so it binds large fragments too weakly. A star marks what is adsorbed. Each fragment is alone in its cell on a clean face, where a film that grows is crowded and rough. Energies are electronic, with no zero-point energy unless they say so. The slab is Ir96, with its lowest 64 atoms held, in a cell of 1.03 nm² by 30 Å, with a dipole correction. Its k-mesh is 2×2 shifted for structures and 3×3 shifted for energies, which are extrapolated from a Gaussian smearing of 0.2 eV. Each energy had a search for lower electronic states. rev-vdW-DF2's also tested for a magnet, and the other methods have spin only where it found one. Wavenumbers are with the slab held still, so by the reduced mass the stretch of a bond to one of its atoms is too low, by up to about half where that atom is much the lighter. Reactants and products are each at their lowest found, and apart, from runs that aren't among those timed here. Atoms count as bonded within 1.22 times the sum of their covalent radii plus 0.1 Å, and hollows of different stacking aren't told apart.", "search": "The learned potential PET-MAD began 18 scans and 40 guesses with the bonds half made, and refined the lowest, which it also tried at 24 other places. Another learned potential climbed from 32 copies of the lowest tops. DFT tried 3 of the lowest paths, and a lower one may exist. Moves between sites and conformers are taken to be faster than the step. One calculator jumped between all these structures, which is the likely cause of any warning on its trajectory's energy.", "known_errors": ["Against 15 barriers of small molecules on Ru, Rh, Ir and NiAl, derived from measurements (three are those of functionals that match molecular beams, one of them RPBE), the mean absolute error was 0.41 eV (46% of the mean size) in rev-vdW-DF2, 0.50 (55%) in r²SCAN+rVV10, 0.35 (39%) in optB88-vdW and 0.16 (18%) in RPBE. On average rev-vdW-DF2 put the 7 from the gas 0.56 eV (77%) too low, the 5 splittings on the surface 0.29 eV (31%) too low and the 3 recombinations 0.28 eV (22%) too high. In rev-vdW-DF2, 29 differences between them of over 0.2 eV (0.87 on average) were 58% off, and 86% had the right sign. So rev-vdW-DF2 missed our pass mark (0.2 eV and 25%, with differences under 50% off and 85% right in sign). RPBE met it. Trends between faces are barely tested. No measured case had a halogen, a precursor or a large ligand, or was on Mo or a silicide.", "A random 162 steps were searched again on PET-MAD alone, about three times as hard and from another seed. In rev-vdW-DF2 its top was over 0.1 eV lower (about 14% of a typical barrier) in 24, and that much higher in 11. Only 10 of the lower ones were converged saddles that lead to the products, and those were at most 0.5 eV lower.", "As a test of the program alone, VASP made r²SCAN+rVV10 single points on the same structures for 1099 steps of smaller fragments without spin. Its barriers differed from our DFT code's by a mean 0.004 eV (0.6% of their mean size), and by at most 0.03."], "outcome": "The top is a saddle that was converged on DFT's forces, with a negative curvature along its mode. DFT relaxations from its two sides gave the structures before and after it. Those could stop at 0.05 eV/Å, so either may be a shelf and no true minimum.", "top_above_the_reactants_eV": {"rev-vdW-DF2": 1.0, "r²SCAN+rVV10": 1.04, "optB88-vdW": 1.08, "RPBE": 1.03, "range": "0.08 eV, 8% of their mean size (0.08 eV without RPBE)"}, "reaction_energy_eV": {"rev-vdW-DF2": -0.6, "r²SCAN+rVV10": -0.85, "optB88-vdW": -0.36, "RPBE": -0.09, "range": "0.76 eV, 160% of their mean size (0.49 eV without RPBE)", "signs": "agree"}, "rates": {"about": "By transition-state theory, at kT/h over the highest in free energy of the top and the two sides, with no tunnelling, diffusion or count of equivalent paths. Where two fragments meet, a constant is per site, and is to be multiplied by both coverages. The adsorbate's atoms vibrate harmonically on a rigid slab, with imaginary modes and those under 50 cm⁻¹ raised to that, which understates the entropy of what is loosely bound.", "°C": [200, 300, 400], "forward": {"rev-vdW-DF2_zero_point_change_to_the_top_eV": -0.09, "rev-vdW-DF2_prefactor_over_the_top_at_300_°C_per_s": "1.1e+13", "log10_rate_constant_per_s": {"rev-vdW-DF2": [3.3, 5.1, 6.3], "r²SCAN+rVV10": [2.9, 4.7, 6.1], "optB88-vdW": [2.5, 4.4, 5.7], "RPBE": [3.0, 4.8, 6.1], "range": [0.8, 0.7, 0.6], "range_without_RPBE": [0.8, 0.7, 0.6]}}, "backward": {"rev-vdW-DF2_zero_point_change_to_the_top_eV": -0.03, "rev-vdW-DF2_prefactor_over_the_top_at_300_°C_per_s": "2.9e+14", "log10_rate_constant_per_s": {"rev-vdW-DF2": [-2.3, 0.7, 2.8], "r²SCAN+rVV10": [-5.4, -1.9, 0.7], "optB88-vdW": [-0.6, 2.1, 4.1], "RPBE": [2.7, 4.9, 6.4], "range": [8.1, 6.8, 5.7], "range_without_RPBE": [4.8, 4.0, 3.4]}}}, "in_rev-vdW-DF2": {"apart": {"cyclo[CCCHCHCHCH]*": "C to 2 Ir (×2)", "CCHCHCHCHC*": "C to 3 Ir (×2); C to 1 Ir (×4)"}, "along_the_path": {"before": {"eV_against_the_top_on_the_structures_mesh": -0.98, "parting_C1–C2_Å": 1.43, "bonded": "C to 2 Ir (×2)"}, "top": {"eV_against_the_top_on_the_structures_mesh": 0.0, "parting_C1–C2_Å": 1.85, "bonded": "C to 3 Ir (×2)"}, "after": {"eV_against_the_top_on_the_structures_mesh": -0.2, "parting_C1–C2_Å": 2.33, "bonded": "C to 3 Ir (×2)"}}, "at_the_top": {"bonds_to_the_slab_Å": {"C1–Ir(s)": [2.04, 2.15, 2.17], "C2–Ir(s)": [2.07, 2.12, 2.13]}, "own_bonds_Å": {"C1–C2": 1.85, "C2–C3": 1.44, "C3–C5": 1.37, "C5–C7": 1.41, "C1–C9": 1.44, "C7–C9": 1.37}, "bader_charge_e": -0.43, "bader_charges_e": {"C1": -0.34, "C2": -0.34, "C3": 0.02, "C5": 0.01, "C7": 0.01, "C9": 0.02}, "work_function_eV": {"clean": 5.75, "with_it": 4.75}, "d_band_centre_of_the_bonded_atoms_when_clean_eV": -2.13, "largest_move_of_a_slab_atom_Å": 0.21, "wavenumbers_cm-1": "275i 69 88 139 235 258 298 327 389 565 580 581 699 779 895 928 959 979 1063 1121 1197 1217 1363 1404 1496 1576 3049 3051 3085 3099", "structure_Å": "C1 0.00 0.00 1.49; C2 0.04 1.85 1.47; C3 0.06 2.38 2.81; H4 0.10 3.47 2.88; C5 0.03 1.65 3.97; H6 0.05 2.19 4.91; C7 -0.01 0.24 3.98; H8 -0.02 -0.28 4.94; C9 -0.02 -0.50 2.83; H10 -0.04 -1.59 2.92; Ir(s) -1.42 0.97 0.19; Ir(s) 0.03 -1.43 0.03; Ir(s) 1.46 0.95 0.18; Ir(s) 0.02 3.34 0.03"}}, "run_times": ["a search for a fragment's poses with the learned potential PET-MAD (106 atoms): 422 s on 16 vCPUs (AMD EPYC).", "a search for a step's saddles with the learned potential PET-MAD (106 atoms): 329 s on 16 vCPUs (AMD EPYC).", "rev-vdW-DF2 search for a saddle and its ends in our DFT code, with the learned potential PET-MAD choosing the steps (106 atoms): 926 s on 16 vCPUs (AMD EPYC).", "rev-vdW-DF2 relaxation of a slab in our DFT code (96 atoms): 58 s on 16 vCPUs (AMD EPYC).", "rev-vdW-DF2 single point on a slab in our DFT code, with a search for lower electronic states, 3 runs (96 to 106 atoms): 37 to 456 s each on 16 vCPUs (AMD EPYC).", "r²SCAN+rVV10 single point on a slab in our DFT code, with a search for lower electronic states, 2 runs (96 to 106 atoms): 276 to 310 s each on 16 vCPUs (AMD EPYC).", "optB88-vdW single point on a slab in our DFT code, with a search for lower electronic states, 2 runs (96 to 106 atoms): 70 to 103 s each on 16 vCPUs (AMD EPYC).", "RPBE single point on a slab in our DFT code, with a search for lower electronic states, 2 runs (96 to 106 atoms): 52 to 80 s each on 16 vCPUs (AMD EPYC).", "searches for saddles and their ends with a learned potential, and not DFT (106 atoms): 18 s on one shared H100.", "rev-vdW-DF2 force constants of an adsorbate by finite differences in our DFT code, 2 runs (106 atoms): 690 to 969 s each on 16 vCPUs (AMD EPYC)."]}